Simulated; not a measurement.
{"formula": "SrZrO3", "space_group": "R-3", "property": "spin–orbit splittings at the band edges", "method": {"name": "r²SCAN with spin–orbit coupling", "program": "dft", "known_error": "In our tests on 11 semiconductors with no atom heavier than tellurium, r²SCAN's split-off energies were typically 5% under the measured ones (in Carrier and Wei, arXiv:cond-mat/0403409), while its gaps are usually too narrow, and its spin splittings have had only one test against measurement (Sakano et al., arXiv:1205.3005)."}, "notes": ["The bands, and so the gap, were made self-consistent with spin–orbit coupling, with no atom moved.", "The crystal has an inversion, which with time reversal keeps every level twofold, so no band's spins are split.", "Coordinates of k are in the reciprocal axes of the conventional cell.", "The remaining notes are on the crystal's structure and ground state.", "The gap in r²SCAN is typically 20 to 30% too narrow, by our tests."], "values": {"r²SCAN_gap_without_the_coupling_eV": 5.37, "r²SCAN_gap_with_the_coupling_eV": 5.37, "valence_top_at": "near k = (0, 0.42, 0.58)", "conduction_bottom_at": "Γ", "valence_spin_splitting_meV": 0, "valence_spin_splitting_coefficient_α_eV_Å": 0, "conduction_spin_splitting_meV": 0, "conduction_spin_splitting_coefficient_α_eV_Å": 0}, "structure": {"cell": {"a": 5.689, "c": 16.04}, "sites": [["Sr", "6c", 0, 0, 0.1344], ["Zr", "6c", 0, 0, 0.3471], ["O", "18f", 0.0162, 0.4049, 0.926]], "relaxed_in": "r²SCAN", "starting_structure": "a calculated one from the Open Quantum Materials Database"}, "ground_state": {"method": "r²SCAN", "program": "dft", "energy_above_hull_meV_per_atom": 69, "magnetic_order": "none"}, "notes_on_the_results": {"notes": ["Without the coupling, neither edge is a threefold level that lies clear of the other bands, so no split-off energy is given.", "The remaining notes are on the crystal's structure and ground state.", "The crystal lies 69 meV per atom above another structure of this formula, a measured one (COD 1528398) in space group Pnma."]}, "run_times": {"this_property": ["r²SCAN+SOC single point with band energies (10 atoms, 4×4×4 k-mesh, with a search for the band edges over many further k-points): 7 s on 16 vCPUs (AMD EPYC)."]}}